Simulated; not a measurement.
{"conductor": "Ru (hcp)", "grain_boundary": "asymmetric 86° boundary (8 -9 1 5)/(4 -3 -1 -15)", "guest": "C", "series": ["One C atom in each repeat of the asymmetric 86° boundary (8 -9 1 5)/(4 -3 -1 -15) of Ru (hcp)"], "method_of_the_energies": "Plane-wave PAW DFT in our DFT code, at 0 K, without vibrations or spin–orbit coupling. The periodic cell has 234 atoms, and two boundaries about 15 Å apart, which an inversion makes alike. r²SCAN relaxed its atoms (to 0.015 eV/Å, on a coarser mesh, and without the program's test for saddles) and its third vector. The energies are single points on a mesh of 20 k-points in the whole zone, in a single layer along the normal, with a Gaussian smearing of 0.15 eV extrapolated to none, and with the search for lower electronic states on. Those in PBEsol and RPBE are on r²SCAN's structures, scaled evenly to each method's own bulk volume. The plane waves fade out smoothly around 540 eV in r²SCAN, 510 eV in PBEsol and 510 eV in RPBE. The segregation energy is the cost of moving the guest to the boundary from the perfect crystal, so a negative one favours the boundary. In the perfect crystal the guest has the lowest of 3 forms that r²SCAN relaxed, in holes that a learned potential proposed or in an atom's place. That cell is fixed, and has 144 sites and 66 k-points. Any of the host's atoms that are gained or lost count at the bulk's energy. The clean boundary has the same cutoffs and k-points.", "method_of_the_resistance": "Landauer transmission at zero bias between two semi-infinite perfect crystals, from plane-wave PAW DFT in our DFT code, in r²SCAN, PBEsol and LAK (the meta-GGA of Lebeda, Aschebrock and Kümmel), all on one structure. The junction's potential comes from a slab of 350 atoms, with about 15 Å or more of each crystal, k-points that span 38 Å or more, a Gaussian smearing of 0.1 eV and no search for lower electronic states. Each crystal's potential comes from a bulk run of its own. The plane waves fade out smoothly around 540 eV in r²SCAN, 510 eV in PBEsol and 570 eV in LAK. The conductance per area, G, is averaged over the electrons' energies at 300 K, with the atoms at rest, and is summed over 52 inequivalent k-points in r²SCAN, on a fixed mesh of 10×10. With G₁ and G₂ the perfect crystals' ballistic conductances, the specific resistance is 1/G − (1/G₁ + 1/G₂)/2, a formula that takes the arriving electrons' directions to be randomised. 1 fΩ m² is 10⁻¹⁵ Ω m². The junction is one boundary of the periodic cell, cut midway to the next on each side, and not relaxed again. The program's second, refined self-consistent run was left out.", "structure_found_by": "The clean boundary is the lowest that r²SCAN relaxed after a search on learned potentials. The learned potential PET-MAD relaxed one C atom in each of 161 of the boundary's holes, which gave 84 unlike sites that lie within 4 Å of its plane and beside a disturbed atom. This series takes that potential's three lowest, and others spread evenly over its ranks. This one was number 35 from the lowest, and r²SCAN relaxed it, with no annealing. The guests repeat with the cell.", "tests": "For three lone O and C atoms at such boundaries in Ru and Cu, finer meshes at the boundary changed the segregation energy by at most 0.025 eV (2.5%). A finer sum over k-points, with 15 Å of each crystal in place of 11, changed the added resistance by at most 3% of itself. Thicker grains weren't tested with a guest. Without one, grains about 1.7 times as thick changed the resistance by 7% in MoSi2, by 4% in Cu and by under 2% in seven other conductors. On 15 ordered grain boundaries in 11 conductors, 25 Å of each crystal in the slab changed the resistance by at most 0.5%. As a second code, SIESTA with TBtrans repeated 21 of our smaller general boundaries and faults in PBEsol, on the same structures and by the same formula. Of those, 9 had guests, and all were drawn at random. Our DFT code's whole resistance differed from SIESTA's by a median 0.9%, and by at most 19%.", "lab_check": "We found no usable measurement of what a known amount of an impurity adds to a boundary's resistance. On elemental metals' clean boundaries this method missed its lab check, as in earlier studies, since real polycrystals resisted up to several times as much. These energies haven't been compared with measurements.", "geometry": {"chosen": "At random, from the boundaries with unlike planes on the two sides that fit a small periodic cell, are turned by over 15° and lie over 10° from a symmetric one. It stands for a general boundary, but isn't a draw from a real film's.", "lower grain": {"plane": "(8 -9 1 5)", "along_x": "[0 -1 1 -2]"}, "upper grain": {"plane": "(4 -3 -1 -15)", "along_x": "[-2 -5 7 0]"}, "disorientation_deg": 86, "that_smallest_equivalent_rotation's_axis_from_the_boundary's_normal_deg": 52, "largest_strain_of_either_grain_in_the_plane_percent": 0.14, "r²SCAN_lattice_constants_A": [2.704, 2.704, 4.262]}, "guests_per_nm2": 0.97, "segregation_energy_eV": {"r²SCAN": -0.59, "PBEsol": -0.62, "RPBE": -0.53}, "resistance": {"r²SCAN": {"specific_resistance_fOhm_m2": 0.867, "conductance_per_fOhm_m2": 0.6774, "perfect_crystal's_ballistic_conductance_per_fOhm_m2": {"lower grain": 1.53, "upper grain": 1.76}, "percent_of_channels_reflected": {"lower grain": 55.9, "upper grain": 61.5}, "percent_that_must_reflect_for_want_of_a_channel_at_the_same_wavevector_of_this_cell": {"lower grain": 0.0, "upper grain": 13.0}, "change_in_the_resistance_on_every_other_k_point_percent": 0.7}, "PBEsol": {"specific_resistance_fOhm_m2": 0.867, "conductance_per_fOhm_m2": 0.676, "perfect_crystal's_ballistic_conductance_per_fOhm_m2": {"lower grain": 1.53, "upper grain": 1.75}, "percent_of_channels_reflected": {"lower grain": 55.7, "upper grain": 61.4}, "percent_that_must_reflect_for_want_of_a_channel_at_the_same_wavevector_of_this_cell": {"lower grain": 0.0, "upper grain": 13.0}, "change_in_the_resistance_on_every_other_k_point_percent": 0.6}, "LAK": {"specific_resistance_fOhm_m2": 0.877, "conductance_per_fOhm_m2": 0.6733, "perfect_crystal's_ballistic_conductance_per_fOhm_m2": {"lower grain": 1.54, "upper grain": 1.77}, "percent_of_channels_reflected": {"lower grain": 56.2, "upper grain": 61.9}, "percent_that_must_reflect_for_want_of_a_channel_at_the_same_wavevector_of_this_cell": {"lower grain": 0.0, "upper grain": 13.0}, "change_in_the_resistance_on_every_other_k_point_percent": 0.7}}, "its_range_across_methods_as_percent_of_their_mean": 1.2, "resistivity_that_one_such_boundary_across_a_line_every_10_nm_would_add_uOhm_cm": {"r²SCAN": 8.67, "PBEsol": 8.67, "LAK": 8.77}, "the_clean_boundary": {"r²SCAN_energy_J_m2": 2.27, "specific_resistance_fOhm_m2": {"r²SCAN": 0.814, "PBEsol": 0.816, "LAK": 0.822}}, "added_resistance": {"fOhm_m2": {"r²SCAN": 0.053, "PBEsol": 0.051, "LAK": 0.055}, "as_percent_of_the_clean": {"r²SCAN": 6.5, "PBEsol": 6.3, "LAK": 6.7}, "agreement": "Every method has the resistance rise.", "fOhm_m2_on_every_other_k_point": {"r²SCAN": 0.053, "PBEsol": 0.051, "LAK": 0.055}}, "the_boundary": {"about": "In r²SCAN, against the perfect crystal with as many atoms. An atom is disturbed if its dozen or so nearest neighbours lie, as a root mean square, over 0.26 Å from their places on either side. Those counts, the distances and the holes are of the host's atoms alone. A guest's neighbours reach to 1.25 times its shortest bond to another element, allowing for the atoms' sizes.", "guests": [{"height_over_the_boundary's_plane_A": 2.7, "neighbours_A": [["Ru", 1.97], ["Ru", 1.98], ["Ru", 1.98], ["Ru", 2.03], ["Ru", 2.08], ["Ru", 2.2]], "Voronoi_volume_A3": 8.5, "Bader_charge_e": -0.87}], "the_guest_in_the_bulk": {"sort": "an added atom", "neighbours_A": [["Ru", 2.0], ["Ru", 2.0], ["Ru", 2.0], ["Ru", 2.0], ["Ru", 2.0], ["Ru", 2.0]], "Voronoi_volume_A3": 8.0, "Bader_charge_e": -0.9}, "farthest_that_a_host_atom_moved_A": 0.36, "with_the_guests": {"repeat's_area_A2": 103.6, "excess_volume_A3_per_A2": 0.37, "disturbed_atoms_per_nm2": 38.6, "thickness_of_their_layer_A": 6.7, "change_in_pairs_within_3.24_A_per_nm2": {"Ru–Ru": -19.3}, "shortest_distances_A": {"Ru–Ru": {"here": 2.39, "in_the_bulk": 2.64}}, "roomiest_hole's_distance_to_its_atoms_A": {"here": 2.18, "in_the_bulk": 1.89}}, "clean": {"repeat's_area_A2": 103.6, "excess_volume_A3_per_A2": 0.33, "disturbed_atoms_per_nm2": 38.6, "thickness_of_their_layer_A": 6.7, "change_in_pairs_within_3.24_A_per_nm2": {"Ru–Ru": -19.3}, "shortest_distances_A": {"Ru–Ru": {"here": 2.38, "in_the_bulk": 2.64}}, "roomiest_hole's_distance_to_its_atoms_A": {"here": 2.19, "in_the_bulk": 1.89}}}, "structure": {"repeat_in_the_plane_A": [[9.7382, 0.0, 0.0], [0.3638, 10.6345, 0.0]], "lower_crystal": {"fills_the_heights_below_A": -0.13, "vectors_A": [[9.7382, 0.0, 0.0], [0.3638, 10.6345, 0.0], [1.1266, -2.4437, 0.2608]], "atoms_A": [["Ru", 5.617, 1.09, -0.022], ["Ru", 4.123, 0.629, 2.108]]}, "atoms_between_A": [["Ru", 5.617, 1.089, -0.021], ["Ru", 4.485, 9.545, 0.02], ["Ru", 7.107, 9.277, 0.235], ["Ru", 5.614, 7.101, 0.285], ["Ru", 8.234, 6.832, 0.503], ["Ru", 6.734, 4.657, 0.549], ["Ru", 9.357, 4.392, 0.767], ["Ru", 7.857, 2.218, 0.806], ["Ru", 0.747, 1.952, 1.026], ["Ru", 9.349, 10.405, 1.063], ["Ru", 2.237, 10.138, 1.288], ["Ru", 0.742, 7.959, 1.316], ["Ru", 3.367, 7.699, 1.538], ["Ru", 1.873, 5.52, 1.586], ["Ru", 4.5, 5.253, 1.812], ["Ru", 2.997, 3.078, 1.85], ["Ru", 5.614, 2.811, 2.058], ["Ru", 4.124, 0.63, 2.11], ["Ru", 6.736, 0.366, 2.312], ["Ru", 5.621, 8.826, 2.372], ["Ru", 8.234, 8.548, 2.583], ["Ru", 6.753, 6.375, 2.636], ["Ru", 9.365, 6.108, 2.834], ["Ru", 7.881, 3.925, 2.912], ["Ru", 0.763, 3.677, 3.111], ["Ru", 8.989, 1.487, 3.145], ["Ru", 1.887, 1.224, 3.343], ["Ru", 0.756, 9.68, 3.425], ["Ru", 3.377, 9.409, 3.61], ["Ru", 1.864, 7.249, 3.671], ["Ru", 4.505, 6.977, 3.855], ["Ru", 2.988, 4.81, 3.951], ["Ru", 5.618, 4.521, 4.158], ["Ru", 4.095, 2.337, 4.206], ["Ru", 6.71, 2.069, 4.413], ["Ru", 5.562, 10.523, 4.487], ["Ru", 8.201, 10.284, 4.638], ["Ru", 6.737, 8.099, 4.749], ["Ru", 9.372, 7.817, 4.936], ["Ru", 7.891, 5.643, 4.991], ["Ru", 0.776, 5.409, 5.24], ["Ru", 9.018, 3.249, 5.244], ["Ru", 0.374, 0.776, 5.39], ["Ru", 1.877, 2.949, 5.51], ["Ru", 1.906, 8.991, 5.754], ["Ru", 2.971, 0.519, 5.795], ["Ru", 3.041, 6.556, 5.945], ["Ru", 4.513, 8.704, 6.063], ["Ru", 5.639, 6.268, 6.186], ["Ru", 4.142, 4.024, 6.286], ["Ru", 6.794, 3.743, 6.483], ["Ru", 7.859, 1.357, 6.618], ["Ru", 5.226, 1.608, 6.626], ["Ru", 9.31, 9.531, 6.845], ["Ru", 6.697, 9.853, 6.851], ["Ru", 7.885, 7.36, 7.109], ["Ru", 0.865, 7.188, 7.277], ["Ru", 9.037, 4.96, 7.385], ["Ru", 1.943, 4.688, 7.495], ["Ru", 2.903, 2.152, 7.813], ["Ru", 0.349, 1.297, 7.858], ["Ru", 4.118, 5.796, 8.146], ["Ru", 4.027, 10.222, 8.163], ["Ru", 6.685, 5.393, 8.439], ["Ru", 1.395, 9.625, 8.526], ["Ru", 5.614, 8.098, 8.532], ["Ru", 5.215, 3.386, 8.605], ["Ru", 6.654, 0.994, 8.795], ["Ru", 8.025, 3.073, 8.877], ["Ru", 8.101, 9.169, 8.998], ["Ru", 0.853, 3.277, 9.135], ["Ru", 3.089, 7.919, 9.332], ["Ru", 0.32, 7.477, 9.655], ["Ru", 4.475, 1.461, 9.945], ["Ru", 1.977, 0.925, 9.99], ["Ru", 7.535, 6.972, 10.024], ["Ru", 2.368, 5.569, 10.214], ["Ru", 9.022, 0.406, 10.275], ["Ru", 9.159, 5.039, 10.313], ["Ru", 4.929, 6.169, 10.38], ["Ru", 6.724, 10.352, 10.806], ["Ru", 4.168, 9.723, 10.871], ["Ru", 6.727, 4.284, 10.904], ["Ru", 1.528, 9.207, 11.094], ["Ru", 4.166, 3.765, 11.176], ["Ru", 1.588, 3.071, 11.477], ["C", 0.999, 4.965, 11.499], ["Ru", 8.685, 8.704, 11.503], ["Ru", 8.573, 2.6, 11.633], ["Ru", 6.005, 8.044, 11.74], ["Ru", 3.378, 7.443, 11.936], ["Ru", 6.023, 2.018, 11.993], ["Ru", 0.758, 6.859, 12.177], ["Ru", 3.383, 1.354, 12.237], ["Ru", 0.767, 0.812, 12.462], ["Ru", 7.853, 6.216, 12.475], ["Ru", 7.91, 0.249, 12.76], ["Ru", 5.25, 5.583, 12.802], ["Ru", 2.662, 5.022, 12.944], ["Ru", 5.591, 10.226, 13.077], ["Ru", 9.706, 4.414, 13.215], ["Ru", 3.005, 9.666, 13.282], ["Ru", 7.148, 3.837, 13.469], ["Ru", 0.394, 9.082, 13.614], ["Ru", 4.493, 3.231, 13.736], ["Ru", 7.506, 8.462, 13.834], ["Ru", 1.894, 2.62, 14.064], ["Ru", 4.873, 7.861, 14.103], ["Ru", 9.01, 2.074, 14.292], ["Ru", 2.259, 7.269, 14.317], ["Ru", 6.388, 1.454, 14.546], ["Ru", 9.374, 6.669, 14.551], ["Ru", 3.758, 0.868, 14.836], ["Ru", 6.754, 6.08, 14.856], ["Ru", 1.138, 0.276, 15.072], ["Ru", 4.123, 5.468, 15.13], ["Ru", 8.628, 10.302, 15.324], ["Ru", 1.506, 4.887, 15.351]], "upper_crystal": {"fills_the_heights_above_A": 15.487, "vectors_A": [[-9.7382, 0.0, 0.0], [-0.3638, -10.6345, 0.0], [-2.6212, -0.5951, 0.2604]], "atoms_A": [["Ru", 1.51, 4.888, 15.378], ["Ru", 1.886, 2.646, 14.033]]}}, "run_times": ["relaxations of the guest in the boundary's holes, on the learned potential PET-MAD (234 atoms): 851 s on 32 vCPUs (AMD EPYC).", "r²SCAN relaxation of the boundary with its guest, in our DFT code (234 atoms): 22 s on one H200.", "r²SCAN single points of the grains' perfect crystals, in our DFT code, 2 runs (2 atoms): 8 to 21 s each on one H200.", "r²SCAN relaxation of the clean boundary, in our DFT code (232 atoms): 12 s on one H200.", "relaxations of the guest in the perfect crystal's holes, on the learned potential PET-MAD (145 atoms): 63 s on 16 vCPUs (Intel Xeon).", "r²SCAN relaxation of the guest in the perfect crystal, in our DFT code, 3 runs (144 to 145 atoms): 190 to 307 s each on 16 vCPUs (AMD EPYC).", "r²SCAN single point of the perfect supercell, in our DFT code (144 atoms): 56 s on 16 vCPUs (AMD EPYC).", "r²SCAN single point of the guest in the perfect crystal, in our DFT code (145 atoms): 96 s on one H200.", "r²SCAN single point of the perfect supercell, in our DFT code (144 atoms): 72 s on one H200.", "PBEsol relaxation of the bulk, in our DFT code (2 atoms): 8 s on 16 vCPUs (AMD EPYC).", "PBEsol single point of the guest in the perfect crystal, in our DFT code (145 atoms): 54 s on one H200.", "PBEsol single point of the perfect supercell, in our DFT code (144 atoms): 40 s on one H200.", "RPBE relaxation of the bulk, in our DFT code (2 atoms): 9 s on 16 vCPUs (AMD EPYC).", "RPBE single point of the guest in the perfect crystal, in our DFT code (145 atoms): 67 s on one H200.", "RPBE single point of the perfect supercell, in our DFT code (144 atoms): 44 s on one H200.", "r²SCAN single point of the bicrystal with its guests, in our DFT code (234 atoms): 185 s on one H200.", "PBEsol single point of the bicrystal with its guests, in our DFT code (234 atoms): 86 s on one H200.", "PBEsol single points of the grains' perfect crystals, in our DFT code (2 atoms): 9 s on one H200.", "RPBE single point of the bicrystal with its guests, in our DFT code (234 atoms): 58 s on one H200.", "RPBE single points of the grains' perfect crystals, in our DFT code (2 atoms): 10 s on one H200.", "r²SCAN single point of the bicrystal, in our DFT code (232 atoms): 176 s on one H200.", "PBEsol single point of the bicrystal, in our DFT code (232 atoms): 81 s on one H200.", "RPBE single point of the bicrystal, in our DFT code (232 atoms): 50 s on one H200.", "r²SCAN transmission in our DFT code, 2 runs (349 to 350 atoms): 325 to 333 s each on one H200.", "PBEsol transmission in our DFT code, 2 runs (349 to 350 atoms): 302 to 314 s each on one H200.", "LAK transmission in our DFT code, 2 runs (349 to 350 atoms): 368 to 375 s each on one H200.", "r²SCAN relaxation of the boundary with its guests taken out again, in our DFT code (232 atoms): 18 s on one H200."]}